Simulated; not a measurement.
{"formula": "RhH", "space_group": "Fm-3m", "property": "surface energy and work function", "of": {"face": "(1 1 1)", "terminations": ["H, with Rh at 1.16 Å beneath it as cut", "Rh, with H at 1.16 Å beneath it as cut"]}, "method": {"name": "r²SCAN on a slab", "program": "dft", "known_error": "In our r²SCAN tests on four faces of Fe and Ni, work functions were 0.25 to 1.0 eV too low, and Fe's mean surface energy matched measurement; other magnets' are untested."}, "notes": ["The slab was started in the crystal's magnetic order, and no other was tried at the face.", "The surface stress is rough: in our test on one face of a metal, it went from 0.8 to 1.9 N/m with the mesh and the thickness.", "The moments are sizes, for each element's outermost atoms, however deep those lie. Each is within a sphere whose radius is about 0.4 of its atom's shortest bond, so a change in that bond at the face changes the value by that alone.", "The cut breaks 42.9 Rh–H (2.01 Å) and 42.9 Rh–Rh (2.84 Å) bonds per nm², for the two new faces together.", "The slab's two sides differ, so its energy and stress are their means, and any pair of numbers is in the order of the terminations.", "The slab is bare and stoichiometric. A learned potential (PET-OMat) chose its cut and starting positions, from which r²SCAN relaxed it, with its middle held. A reconstruction may have been missed, and no other thickness was tried.", "The remaining notes are on the crystal's structure and ground state.", "r²SCAN can give a metal moments that are too large, or that the real one lacks, and can choose the wrong order."], "caution": "The crystal's structure or ground state is in some doubt; see the notes after the results.", "structure": {"cell": {"a": 4.02}, "sites": [["Rh", "4a", 0, 0, 0], ["H", "4b", 0.5, 0.5, 0.5]], "relaxed_in": "r²SCAN", "starting_structure": "a calculated one from the Materials Project", "slab": {"atoms": 14, "thickness_A": 16.2, "surface_cell": {"a": 2.84, "b": 2.84, "gamma": 120.0}}}, "values": {"mean_surface_energy_J_per_m2": 1.26, "work_function_eV": [5.43, 4.94], "mean_tensile_surface_stress_averaged_over_directions_N_per_m": 2.0, "outer_atoms_move_out_from_slab_middle_A": [{"H": -0.29}, {"Rh": -0.08}], "moment_within_spheres_of_topmost_atoms_μB": [{"Rh": 0.29}, {"Rh": 0.57}], "their_moment_within_spheres_in_the_crystal_μB": [{"Rh": 0.63}, {"Rh": 0.63}]}, "ground_state": {"method": "r²SCAN", "program": "dft", "energy_above_hull_meV_per_atom": 73, "magnetic_order": "ferromagnetic"}, "notes_on_the_results": {"notes": ["Another cut of this face gives 1.27 J/m².", "The remaining notes are on the crystal's structure and ground state.", "The ground state leaves out spin–orbit coupling, which is strong on Rh, and can change or remove the moments, and with them the order and any gap."]}, "run_times": {"this_property": ["The learned potential PET-OMat, first guess at the structure, which DFT may not use (2 atoms): 7 s on 4 vCPUs (Intel Xeon).", "The learned potential PET-OMat, screening and relaxations of candidate slabs, 3 runs (at most 96 atoms): from 23 s (1 face) to 88 s (7 faces) on 16 vCPUs, summing to 2.4 min.", "r²SCAN relaxation in a fixed cell, 5 runs (spin-polarised, cell with vacuum): from 11 s (14 atoms, 169 k-points, 4 steps) to 52 s (32 atoms, 65 k-points, 5 steps) on 16 vCPUs (AMD EPYC), summing to 2.1 min.", "r²SCAN single point, 6 runs (spin-polarised): from 12 s (14 atoms, 361 k-points, cell with vacuum) to 1.8 min (28 atoms, 209 k-points, cell with vacuum) on 16 vCPUs, summing to 4.3 min.", "r²SCAN single point, 4 runs (spin-polarised): from 40 s (2 atoms, 10,108 k-points) to 99 s (4 atoms, 5,852 k-points) on 4 vCPUs (Intel Xeon), summing to 4.5 min.", "Together these used 2.7 vCPU-hours.", "These runs were for 5 cuts of its faces together."]}}